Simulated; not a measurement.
{"material": "amorphous SiO₂/largely crystalline HfO₂ with an oxide layer of 75% Yb and 25% Be", "family": "dipole layers between amorphous silica and largely crystalline hafnia", "design": {"dopant": "Be", "codopant": "Yb", "share": 75}, "added_cations_1e14_per_cm2": {"Be": 1.81, "Yb": 5.44}, "method": "Learned potentials made this structure. NEP89 quenched the two films, and PET-MAD relaxed them, and then, with every mass set to 25 u, melted the middle of the stack at 5000 K, held it at 3200 K for 4.5 ps, cooled it to 1400 K in 9 ps and then to 100 K, and relaxed it. r²SCAN in VASP at 420 eV (PAW, Γ point, dipole correction) then relaxed it for up to 12 steps, towards 0.12 eV/Å. Atoms tagged 0 stayed where the potentials put them, and those tagged 2 moved as one body. A threshold shift is the vacuum step of a blank, which is the same stack with a layer of HfO₂, less this stack's. The learned potential is poor for open 4f shells, so it melted Lu in place of Yb, and only the DFT relaxation tells the two apart. There Yb is trivalent, with its 4f electrons held in the core, so their levels are left out of the gap. Our DFT code has no PAW file of Eu, Gd or Yb with 4f in the core, so VASP calculated these cells. The undoped ones are our DFT code's.", "check_against_measurements": "This method missed its check: for six elements, differences between mean shifts were 0.32 V off, where 0.25 was allowed and predicting no change gives 0.44. That supports a large change's direction, and not its size. The other quantities are unchecked. No measured shift was compared for Be. No measured shift was compared for Yb.", "limits": "There is no silicon channel, gate metal or fixed charge, and the layer was put at the interface by hand. The potentials have no explicit long-range electrostatics. PET-MAD's energies favour large dipoles more than r²SCAN's do, so it probably exaggerates differences between layers. The slab's free faces can set its gap. The melt's height is fixed by an assumed volume for each oxide, which the added thickness mostly repeats.", "note": "This is one small glass. Its step scatters from glass to glass by 0.6 to 1.2 V, depending on the layer, so only the mean of many is a prediction. A state's shares are of its weight inside VASP's PAW spheres, and another division would give other shares.", "zero_of_the_shifts": "The blank only adds HfO₂ to HfO₂, which should shift nothing, yet its vacuum step lies 0.26 ± 0.05 V from that of the stack with no layer, for an unknown cause. So the zero of these shifts is unsure by about that much, and those from the blank were mostly more negative than the measured ones.", "threshold_shift_of_all_cells_V": {"mean": -0.31, "standard_error": 0.082, "cells": 125, "mean_from_the_stack_with_no_layer": -0.051}, "r2SCAN": {"vacuum_step_hafnia_less_silica_eV": -2.529, "slab_gap_eV": 2.937, "highest_filled_state_shares": {"O": 0.95, "Si": 0.01, "Hf": 0.0, "Yb": 0.04, "Be": 0.0}, "lowest_empty_state_shares": {"O": 0.14, "Si": 0.0, "Hf": 0.86, "Yb": 0.0, "Be": 0.0}, "threshold_shift_V": 1.004, "largest_force_left_eV_per_angstrom": 0.153, "dopants": {"Be": {"effective_coordination_number": 2.85, "oxygen_bond_angstrom": 1.546, "share_of_its_oxygens_on_Si": 0.5, "share_of_its_oxygens_on_Hf": 0.5}, "Yb": {"effective_coordination_number": 4.93, "oxygen_bond_angstrom": 2.179, "share_of_its_oxygens_on_Si": 0.59, "share_of_its_oxygens_on_Hf": 0.41}}, "Si_O_Si_bridges": 39, "oxygens_on_one_Si": 19, "O_O_bonds": 0}, "structure_from_the_learned_potentials": {"cell_angstrom": [10.5, 10.5, 29.0], "elements": "O Si Si O O O Si O O O O Si O Si Si O Si Si O O O Si Si O O O O O O O O O Si O O O Si Si O O O Si O O O O Si O Si O Si O O O O Si O O Si Si O O Si Si O O Si O Si O O O Hf O O Hf O O Hf O O O Hf Hf Hf O O Hf O O Hf O O Hf O O O Hf O O O O O O Hf Hf O O O O O O O O O O O Hf Hf O O O O O O Hf Hf O O Hf O O Hf Hf Hf O O O O Hf O Hf Hf Hf O Yb O O O Be O O Yb Yb Be O O Yb Yb O O Yb O", "tags": "1101111001111010111110111011011110010100000000110000011001111100100100001221221122211221221112221111111221112112122212211121221222112222211112211111111111111111111", "positions_angstrom": [[1.618, 2.576, 9.592], [2.176, 8.518, 9.458], [0.545, 3.571, 8.962], [8.243, 8.737, 18.912], [10.357, 4.437, 10.134], [6.08, 6.203, 15.101], [1.109, 3.948, 13.436], [4.433, 6.752, 5.375], [5.133, 9.379, 5.87], [9.315, 9.122, 10.594], [4.844, 5.483, 9.606], [9.631, 5.654, 10.85], [7.301, 2.592, 12.204], [8.955, 9.348, 7.011], [5.404, 9.45, 12.063], [5.259, 4.156, 5.43], [10.268, 8.318, 11.641], [2.273, 1.045, 16.564], [1.412, 0.671, 12.626], [4.442, 1.309, 10.241], [8.516, 5.043, 11.898], [8.358, 6.497, 8.265], [2.598, 6.348, 16.072], [6.046, 4.925, 12.468], [0.118, 2.898, 12.651], [4.256, 7.725, 7.812], [8.765, 6.524, 9.8], [0.337, 6.765, 11.156], [6.817, 6.023, 8.188], [6.285, 3.474, 16.215], [8.98, 7.614, 12.561], [6.505, 0.08, 12.554], [4.807, 10.456, 9.491], [9.848, 2.943, 7.987], [9.446, 10.3, 8.225], [3.901, 9.948, 12.394], [4.066, 5.213, 5.809], [10.492, 1.332, 12.258], [5.896, 3.523, 7.841], [5.955, 1.586, 5.915], [10.474, 4.151, 5.698], [6.244, 3.152, 6.295], [1.408, 8.662, 8.048], [2.59, 8.597, 5.807], [10.284, 9.016, 6.086], [8.441, 7.936, 7.585], [7.174, 4.085, 11.664], [10.416, 0.993, 10.593], [6.064, 0.06, 6.529], [7.864, 3.404, 6.108], [1.165, 8.214, 6.515], [2.559, 4.74, 5.361], [1.379, 4.453, 7.864], [7.895, 0.771, 10.344], [9.055, 0.762, 12.76], [1.242, 4.994, 6.312], [0.971, 6.608, 6.344], [2.698, 6.955, 9.545], [7.639, 1.022, 11.955], [9.277, 0.05, 9.844], [5.599, 9.373, 10.413], [7.004, 4.066, 10.067], [9.262, 3.897, 6.773], [3.867, 6.323, 8.602], [3.249, 9.783, 9.365], [5.434, 0.229, 8.029], [4.122, 8.143, 6.214], [1.311, 8.98, 10.732], [6.134, 4.733, 8.902], [9.126, 5.378, 7.415], [7.634, 10.082, 6.372], [3.843, 5.244, 7.408], [0.16, 3.999, 16.822], [5.616, 7.669, 21.822], [5.614, 10.392, 21.629], [1.879, 2.269, 19.136], [9.115, 7.668, 21.821], [7.367, 5.183, 23.584], [2.297, 9.519, 19.614], [5.505, 2.709, 18.694], [9.118, 10.392, 21.629], [0.365, 2.742, 23.634], [9.115, 3.89, 23.21], [9.107, 5.37, 19.456], [7.726, 9.269, 17.12], [3.864, 5.183, 23.584], [9.113, 2.418, 21.821], [5.977, 4.547, 19.642], [3.864, 7.991, 23.636], [7.365, 2.741, 23.639], [9.304, 10.281, 19.524], [7.819, 3.787, 19.208], [2.889, 6.854, 12.676], [9.117, 9.139, 23.212], [0.366, 7.991, 23.635], [0.366, 10.434, 23.586], [6.135, 7.961, 17.151], [2.045, 5.636, 19.309], [8.924, 0.463, 17.661], [9.154, 5.647, 17.474], [3.897, 7.266, 16.585], [2.306, 0.322, 18.076], [0.313, 6.378, 20.02], [0.364, 5.184, 23.584], [2.116, 3.889, 23.21], [7.598, 5.096, 16.165], [4.065, 6.104, 19.982], [4.532, 9.263, 19.344], [7.365, 10.432, 23.586], [0.372, 1.315, 20.008], [0.51, 8.649, 13.067], [9.117, 5.143, 21.626], [7.303, 6.173, 19.978], [2.116, 10.392, 21.629], [5.616, 5.143, 21.628], [5.616, 2.418, 21.823], [3.597, 1.251, 20.012], [5.616, 3.89, 23.211], [7.365, 6.554, 22.11], [5.751, 8.057, 12.78], [1.158, 2.192, 17.17], [0.492, 4.004, 18.982], [2.116, 2.417, 21.821], [3.597, 1.988, 16.486], [3.865, 2.742, 23.637], [3.865, 1.303, 22.112], [4.462, 3.678, 16.959], [7.366, 7.991, 23.638], [2.114, 5.143, 21.627], [2.116, 9.139, 23.211], [5.503, 5.412, 17.916], [2.573, 7.659, 18.819], [0.364, 6.553, 22.11], [5.616, 9.139, 23.212], [0.364, 1.303, 22.111], [2.115, 7.669, 21.819], [3.865, 10.433, 23.587], [7.392, 1.009, 19.961], [0.43, 9.17, 19.622], [5.491, 0.597, 19.36], [6.262, 0.294, 17.551], [7.364, 1.303, 22.112], [3.865, 6.554, 22.11], [4.634, 7.461, 18.52], [8.713, 8.423, 15.687], [2.366, 9.335, 13.662], [8.837, 3.354, 16.463], [1.645, 5.667, 17.241], [0.615, 5.471, 13.142], [1.516, 6.393, 12.295], [2.652, 3.819, 12.982], [3.5, 5.036, 15.546], [4.057, 5.304, 13.329], [2.421, 0.982, 10.687], [5.416, 7.167, 16.04], [8.627, 5.638, 14.66], [3.11, 3.9, 18.725], [7.544, 2.155, 17.701], [10.066, 7.3, 14.515], [2.064, 0.038, 15.395], [1.701, 7.302, 15.168], [7.228, 6.676, 13.21], [0.883, 3.817, 15.046]]}, "structure_after_r2SCAN": {"cell_angstrom": [10.5, 10.5, 29.0], "elements": "O Si Si O O O Si O O O O Si O Si Si O Si Si O O O Si Si O O O O O O O O O Si O O O Si Si O O O Si O O O O Si O Si O Si O O O O Si O O Si Si O O Si Si O O Si O Si O O O Hf O O Hf O O Hf O O O Hf Hf Hf O O Hf O O Hf O O Hf O O O Hf O O O O O O Hf Hf O O O O O O O O O O O Hf Hf O O O O O O Hf Hf O O Hf O O Hf Hf Hf O O O O Hf O Hf Hf Hf O Yb O O O Be O O Yb Yb Be O O Yb Yb O O Yb O", "tags": "1101111001111010111110111011011110010100000000110000011001111100100100001221221122211221221112221111111221112112122212211121221222112222211112211111111111111111111", "positions_angstrom": [[1.623, 2.586, 9.606], [2.183, 8.525, 9.453], [0.545, 3.571, 8.962], [8.257, 8.672, 18.852], [10.351, 4.425, 10.138], [6.108, 6.142, 15.088], [1.108, 3.94, 13.406], [4.433, 6.752, 5.375], [5.133, 9.379, 5.87], [9.331, 9.12, 10.594], [4.842, 5.478, 9.609], [9.635, 5.65, 10.851], [7.287, 2.578, 12.204], [8.955, 9.348, 7.011], [5.44, 9.433, 12.042], [5.259, 4.156, 5.43], [10.29, 8.297, 11.616], [2.305, 0.985, 16.53], [1.418, 0.644, 12.618], [4.47, 1.314, 10.239], [8.521, 5.016, 11.895], [8.358, 6.497, 8.265], [2.612, 6.272, 16.045], [6.059, 4.913, 12.45], [0.136, 2.886, 12.619], [4.256, 7.725, 7.812], [8.77, 6.519, 9.802], [0.365, 6.747, 11.132], [6.817, 6.023, 8.188], [6.304, 3.415, 16.172], [8.999, 7.554, 12.528], [6.526, 0.064, 12.56], [4.821, 10.456, 9.488], [9.848, 2.943, 7.987], [9.446, 10.3, 8.225], [3.938, 9.932, 12.368], [4.066, 5.213, 5.809], [10.505, 1.317, 12.235], [5.896, 3.523, 7.841], [5.955, 1.586, 5.915], [10.474, 4.151, 5.698], [6.244, 3.152, 6.295], [1.408, 8.662, 8.048], [2.59, 8.597, 5.807], [10.284, 9.016, 6.086], [8.441, 7.936, 7.585], [7.184, 4.066, 11.647], [10.426, 0.985, 10.581], [6.064, 0.06, 6.529], [7.864, 3.404, 6.108], [1.165, 8.214, 6.515], [2.559, 4.74, 5.361], [1.379, 4.453, 7.864], [7.905, 0.768, 10.342], [9.066, 0.774, 12.758], [1.242, 4.994, 6.312], [0.971, 6.608, 6.344], [2.705, 6.961, 9.549], [7.65, 1.018, 11.949], [9.284, 0.044, 9.835], [5.631, 9.371, 10.397], [7.013, 4.054, 10.055], [9.262, 3.897, 6.773], [3.867, 6.323, 8.602], [3.262, 9.785, 9.382], [5.434, 0.229, 8.029], [4.122, 8.143, 6.214], [1.317, 8.96, 10.744], [6.134, 4.733, 8.902], [9.126, 5.378, 7.415], [7.634, 10.082, 6.372], [3.843, 5.244, 7.408], [0.182, 3.924, 16.786], [5.655, 7.556, 21.758], [5.653, 10.279, 21.564], [1.914, 2.202, 19.084], [9.154, 7.555, 21.756], [7.406, 5.069, 23.519], [2.314, 9.446, 19.545], [5.54, 2.654, 18.647], [9.157, 10.278, 21.565], [0.404, 2.628, 23.569], [9.154, 3.776, 23.146], [9.146, 5.286, 19.396], [7.723, 9.209, 17.063], [3.903, 5.07, 23.52], [9.152, 2.305, 21.756], [6.016, 4.482, 19.574], [3.903, 7.878, 23.571], [7.404, 2.628, 23.575], [9.321, 10.2, 19.45], [7.855, 3.724, 19.118], [2.886, 6.846, 12.682], [9.156, 9.025, 23.148], [0.405, 7.877, 23.571], [0.405, 10.32, 23.522], [6.139, 7.909, 17.132], [2.077, 5.56, 19.257], [8.927, 0.388, 17.608], [9.195, 5.572, 17.431], [3.914, 7.18, 16.564], [2.331, 0.262, 18.038], [0.35, 6.282, 19.976], [0.403, 5.07, 23.52], [2.155, 3.775, 23.146], [7.63, 5.032, 16.12], [4.113, 6.027, 19.934], [4.54, 9.212, 19.286], [7.404, 10.318, 23.522], [0.423, 1.232, 19.962], [0.504, 8.605, 13.069], [9.156, 5.029, 21.562], [7.348, 6.082, 19.937], [2.155, 10.278, 21.565], [5.655, 5.03, 21.563], [5.655, 2.304, 21.759], [3.632, 1.181, 19.964], [5.655, 3.776, 23.146], [7.404, 6.44, 22.046], [5.798, 8.038, 12.759], [1.184, 2.131, 17.124], [0.53, 3.927, 18.945], [2.155, 2.304, 21.757], [3.626, 1.938, 16.474], [3.904, 2.628, 23.572], [3.904, 1.189, 22.048], [4.491, 3.632, 16.911], [7.405, 7.877, 23.573], [2.153, 5.029, 21.563], [2.154, 9.025, 23.147], [5.537, 5.346, 17.865], [2.602, 7.579, 18.785], [0.403, 6.44, 22.045], [5.655, 9.026, 23.148], [0.403, 1.189, 22.046], [2.154, 7.556, 21.755], [3.904, 10.319, 23.523], [7.419, 0.93, 19.909], [0.454, 9.108, 19.537], [5.521, 0.54, 19.296], [6.268, 0.238, 17.502], [7.403, 1.19, 22.048], [3.904, 6.44, 22.045], [4.652, 7.407, 18.485], [8.672, 8.326, 15.641], [2.376, 9.316, 13.579], [8.869, 3.294, 16.421], [1.674, 5.583, 17.221], [0.613, 5.464, 13.13], [1.52, 6.387, 12.274], [2.654, 3.82, 12.951], [3.518, 4.968, 15.51], [4.08, 5.286, 13.275], [2.455, 1.016, 10.675], [5.437, 7.081, 16.033], [8.649, 5.588, 14.633], [3.144, 3.83, 18.673], [7.55, 2.092, 17.609], [10.098, 7.224, 14.477], [2.107, -0.028, 15.364], [1.692, 7.228, 15.176], [7.252, 6.636, 13.19], [0.894, 3.8, 15.018]]}, "run_times": ["melt and quench of 2 cells with the learned potential PET-MAD, 64 runs (163 atoms): 3,358 to 9,322 s each on 4 vCPUs (AMD EPYC).", "r²SCAN relaxation in VASP, 128 runs (163 atoms): 1,114 to 22,033 s each on 16 vCPUs (AMD EPYC, Intel Xeon).", "HSE06 single point in VASP, 4 runs (163 atoms): 1,211 to 2,397 s each on 16 vCPUs (AMD EPYC, Intel Xeon)."]}